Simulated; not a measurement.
{"formula": "LiCoAsO4", "space_group": "Pnma", "property": "altermagnetism and spin splitting", "method": {"name": "r²SCAN+U (U = 2.3 eV on Co)", "program": "dft", "known_error": "Its classing of a given order agreed with a second analysis for all 137 antiferromagnets in our tests, so it is as sure as the calculated order and structure."}, "notes": ["In the calculated order, spins are opposed in all of the Co–Co pairs at 3.91 Å and in none at 4.89 Å. The real crystal's pattern can be another.", "The remaining notes are on the crystal's structure and ground state.", "In our tests on oxides, the gap in r²SCAN with a U missed measured ones by 0.5 eV on average, and was about as often too wide as too narrow.", "r²SCAN+U can choose the wrong magnetic order, or give one to a crystal that really has none."], "values": {"is_altermagnet": false, "largest_spin_moment_within_a_sphere_μB": 2.61, "best_other_order_less_best_altermagnet_meV_per_magnetic_atom": -3.0}, "structure": {"cell": {"a": 10.439, "b": 5.99, "c": 4.89}, "sites": [["Li", "4a", 0, 0, 0], ["Co", "4c", 0.2224, 0.25, 0.4888], ["As", "4c", 0.4053, 0.25, 0.932], ["O", "4c", 0.0534, 0.25, 0.71], ["O", "4c", 0.4044, 0.25, 0.2741], ["O", "8d", 0.1701, 0.5312, 0.2752]], "relaxed_in": "r²SCAN+U (U = 2.3 eV on Co)", "starting_structure": "a calculated one from the Materials Project"}, "ground_state": {"method": "r²SCAN+U", "program": "dft", "energy_above_hull_meV_per_atom": 6, "magnetic_order": "antiferromagnetic"}, "notes_on_the_results": {"notes": ["It isn't an altermagnet, since an inversion takes one spin's atoms to the other's, which makes the two spins' bands the same at every k-point. Of the orders that were searched, the best altermagnet lies 3 meV per Co higher. That compares the best order of each sort on the structure and k-points of the search's rougher runs, and so leaves out what each gains by relaxing."]}}